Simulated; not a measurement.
{"material": "SrZr₀.₅Hf₀.₅O₃/SrSnO₃ on SrSnO₃(001)", "family": "junctions of perovskite oxides", "design": {"substrate": "SrSnO3", "face": "001", "first": "SrZr0.5Hf0.5O3", "second": "SrSnO3"}, "junction": "SrZr₀.₅Hf₀.₅O₃/SrSnO₃ on SrSnO₃(001)", "structure": "perovskite", "substrate": "SrSnO₃", "face": "(001)", "method": {"program": "dft", "version": "0.2.0 for most permittivities and relaxations of superlattices", "settings": "PAW at 520 eV. Each layer is relaxed in r²SCAN as a strained bulk crystal. Its band edges are those of a dielectric-dependent hybrid, which is PBE0 with its share of exact exchange set once to the inverse of the layer's electronic permittivity in r²SCAN. r²SCAN adds the shifts from a finer k-mesh and from spin–orbit coupling. The potentials at the atoms of an r²SCAN superlattice line up the two layers, whose middles are held while the interfaces relax, and the barriers are the mean of its two interfaces'."}, "check_against_measurements": {"summary": "The barrier for holes was compared with five measured junctions (Schafranek et al., 2011; Treske et al., 2015; Baniecki et al., 2017; Kim et al., 2019; Hoffmann et al., 2026), which are too few for a verdict. Two of the five are photoemission values that their authors think 0.3 and 0.4 eV too small, and two more junctions were left out since laboratories disagree. Its mean error was 0.58 eV in a value, more than the measured values' mean size of 0.34 eV, and 0.43 eV in a change between two junctions, which beats predicting no change (0.73 eV) only through one of the five. Two barriers calculated as 1.1 eV were measured as 0.16 and 0.30 eV, and one calculated as −0.54 eV as 0.15 eV. HSE06, which hadn't been chosen beforehand, did better on the same five, with 0.37 eV in a value and 0.16 eV in a change. The barrier for electrons did worse than predicting no change, with a mean error of 1.2 eV on six junctions, whose values were derived from valence offsets and gaps, or from tunnelling fits that their authors call underestimates (Kim et al., 2017 and 2019; Cho et al., 2021). Alloys and the gaps are unchecked.", "properties": {"barrier for holes": {"bar": "missed, with too few cases, an error in a change of 0.43 eV, against a bar of 0.35 and 0.73 for predicting no change, and an error in a value of 0.58 eV, against a bar of 0.17", "least_change_taken_as_resolved": "0.75 eV"}}, "failed": {"barrier for electrons": "an error in a change of 0.83 eV, against a bar of 0.13 and 0.27 for predicting no change"}}, "warnings": "An alloy is one small ordered cell, the interfaces are undoped, and the atoms don't vibrate. Whether a layer could be grown, or would relax its strain, separate or take another structure, is untested. Each bulk layer keeps a centre of inversion, so a ferroelectric is calculated unpolarised. The superlattice's free planes can polarise. In five junctions with a titanate, barring their moves in the plane changed the r²SCAN line-up by up to 0.05 eV. Relaxed in the DFT code's r²SCAN, eleven alloys' lattice constants lay from 0.1% below to 0.8% above the interpolated ones, so an alloy's strains can be out by that much. Two B cations in equal amounts are in rock-salt order, whose gap may be far from a random alloy's. The layers share an AO plane at one interface and a BO₂ plane at the other, and the barriers are the mean of the two. Those planes leave no charge even where the cations' valences differ, so any electron gas is left out.", "definitions": "The barrier for electrons is the second layer's conduction edge less the first's, and that for holes is the first's valence edge less the second's. Of the four methods, the last is the result, and the only one that the check against measurements speaks of. The substrate only sets the lattice in the plane. Strain is positive under tension, against a lattice that in an alloy is interpolated linearly between calculated ones.", "barriers_from_the_first_layer_into_the_second_eV": {"r²SCAN": {"electrons": -1.782, "holes": -0.057}, "HSE06": {"electrons": -1.991, "holes": -0.002}, "dielectric-dependent hybrid": {"electrons": -1.992, "holes": 0.077}, "that hybrid with spin–orbit coupling": {"electrons": -1.963, "holes": 0.105}}, "calculated_alignment": "staggered (type II)", "layers": [{"material": "SrZr₀.₅Hf₀.₅O₃", "is_an_ordered_model_of_an_alloy": true, "strains_along_the_cell_vectors_in_the_plane_percent": [-1.26, -1.26], "principal_strains_in_the_plane_percent": [-1.26, -1.26], "strain_along_the_growth_percent": 0.82, "mean_bonds_A": {"Zr–O": 2.09, "Hf–O": 2.075}, "mean_B_O_B_angles_degrees": {"in the plane": 155.2, "across the plane": 158.5}, "electronic_permittivity_r2scan": 4.17, "share_of_exact_exchange": 0.24, "orbitals_of_the_edges_r2scan": {"valence": {"O 2p": 0.981, "Zr 4p": 0.006, "Hf 4f": 0.005}, "conduction": {"O 2p": 0.027, "Zr 4d": 0.572, "Hf 5d": 0.4}}, "gap_eV": {"r²SCAN": 4.47, "HSE06": 5.535, "dielectric-dependent hybrid": 6.192, "that hybrid with spin–orbit coupling": 6.139}, "structure_before_relaxing_A": {"symbols": ["O", "O", "O", "O", "O", "O", "O", "O", "O", "O", "O", "O", "Zr", "Hf", "Hf", "Zr", "Sr", "Sr", "Sr", "Sr"], "cell": [[5.723, 0.0, 0.0], [0.0, 5.723, 0.0], [0.0, 0.0, 8.259575]], "positions": [[1.287675, 1.573825, -0.206484], [4.149175, 1.287675, 0.206484], [1.573825, 4.435325, -0.206484], [4.435325, 4.149175, 0.206484], [0.286158, 0.0, 2.064894], [2.575342, 2.8615, 2.064894], [1.287675, 1.573825, 4.336272], [4.149175, 1.287675, 3.923304], [1.573825, 4.435325, 4.336272], [4.435325, 4.149175, 3.923304], [-0.286158, 0.0, 6.194681], [3.147658, 2.8615, 6.194681], [0.0, 0.0, 0.0], [2.8615, 2.8615, 0.0], [0.0, 0.0, 4.129788], [2.8615, 2.8615, 4.129788], [2.8615, 0.0, 2.064894], [0.0, 2.8615, 2.064894], [2.8615, 0.0, 6.194681], [0.0, 2.8615, 6.194681]]}, "structure_after_relaxing_A": {"symbols": ["O", "O", "O", "O", "O", "O", "O", "O", "O", "O", "O", "O", "Zr", "Hf", "Hf", "Zr", "Sr", "Sr", "Sr", "Sr"], "cell": [[5.723, 0.0, 0.0], [0.0, 5.723, 0.0], [-0.001373, 0.0, 8.264026]], "positions": [[1.196696, 1.673823, 7.972757], [4.048344, 1.196473, 0.291265], [1.673283, 4.526527, 7.972761], [4.524931, 4.049177, 0.291269], [0.380703, 0.089111, 2.074972], [2.480111, 2.950611, 2.057041], [1.186157, 1.665027, 4.423278], [4.058882, 1.187677, 3.840744], [1.662745, 4.535323, 4.423283], [4.53547, 4.057973, 3.840748], [5.340924, -0.089111, 6.189054], [3.241516, 2.772389, 6.206985], [-0.0, 0.0, -0.0], [2.8615, 2.8615, 0.0], [-0.000687, 0.0, 4.132013], [2.860813, 2.8615, 4.132013], [2.887763, -0.160499, 2.06557], [-0.026949, 2.701001, 2.066443], [2.833864, 0.160499, 6.198457], [0.025576, 3.021999, 6.197583]]}}, {"material": "SrSnO₃", "is_an_ordered_model_of_an_alloy": false, "strains_along_the_cell_vectors_in_the_plane_percent": [0.0, 0.0], "principal_strains_in_the_plane_percent": [0.0, 0.0], "strain_along_the_growth_percent": -0.06, "mean_bonds_A": {"Sn–O": 2.06}, "mean_B_O_B_angles_degrees": {"in the plane": 158.3, "across the plane": 158.1}, "electronic_permittivity_r2scan": 3.98, "share_of_exact_exchange": 0.251, "orbitals_of_the_edges_r2scan": {"valence": {"O 2p": 0.992, "Sr 4p": 0.006}, "conduction": {"O 2s": 0.236, "O 2p": 0.208, "Sn 5s": 0.456, "Sr 4s": 0.007, "Sr 5s": 0.092}}, "gap_eV": {"r²SCAN": 2.631, "HSE06": 3.542, "dielectric-dependent hybrid": 4.276, "that hybrid with spin–orbit coupling": 4.281}, "structure_before_relaxing_A": {"symbols": ["O", "O", "O", "O", "O", "O", "O", "O", "O", "O", "O", "O", "Sn", "Sn", "Sn", "Sn", "Sr", "Sr", "Sr", "Sr"], "cell": [[5.723, 0.0, 0.0], [0.0, 5.723, 0.0], [0.0, 0.0, 8.094]], "positions": [[1.287675, 1.573825, -0.202339], [4.149175, 1.287675, 0.202339], [1.573825, 4.435325, -0.202339], [4.435325, 4.149175, 0.202339], [0.286166, 0.0, 2.0235], [2.575334, 2.8615, 2.0235], [1.287675, 1.573825, 4.249339], [4.149175, 1.287675, 3.844661], [1.573825, 4.435325, 4.249339], [4.435325, 4.149175, 3.844661], [-0.286166, 0.0, 6.0705], [3.147666, 2.8615, 6.0705], [0.0, 0.0, 0.0], [2.8615, 2.8615, 0.0], [0.0, 0.0, 4.047], [2.8615, 2.8615, 4.047], [2.8615, 0.0, 2.0235], [0.0, 2.8615, 2.0235], [2.8615, 0.0, 6.0705], [0.0, 2.8615, 6.0705]]}, "structure_after_relaxing_A": {"symbols": ["O", "O", "O", "O", "O", "O", "O", "O", "O", "O", "O", "O", "Sn", "Sn", "Sn", "Sn", "Sr", "Sr", "Sr", "Sr"], "cell": [[5.723, 0.0, 0.0], [0.0, 5.723, 0.0], [0.0, 0.0, 8.089537]], "positions": [[1.243903, 1.615774, 7.803698], [4.105403, 1.245726, 0.285839], [1.617597, 4.477274, 7.803698], [4.479097, 4.107226, 0.285839], [0.38416, 0.076092, 2.022384], [2.47734, 2.937592, 2.022384], [1.243903, 1.615774, 4.330608], [4.105403, 1.245726, 3.758929], [1.617597, 4.477274, 4.330608], [4.479097, 4.107226, 3.758929], [5.33884, -0.076092, 6.067153], [3.24566, 2.785408, 6.067153], [0.0, 0.0, -0.0], [2.8615, 2.8615, -0.0], [-0.0, 0.0, 4.044769], [2.8615, 2.8615, 4.044769], [2.892675, -0.151391, 2.022384], [-0.031175, 2.710109, 2.022384], [2.830325, 0.151391, 6.067153], [0.031175, 3.012891, 6.067153]]}}], "superlattice": {"thicknesses_A": {"SrSnO₃": 22.2, "SrZr₀.₅Hf₀.₅O₃": 26.9}, "atoms_held": [1, 3, 6, 8, 11, 14, 17, 20, 23, 26, 29, 31, 34, 36, 39, 42, 45, 48, 51, 53, 56, 59, 63, 66, 70, 73, 76, 79, 82, 85, 89, 92, 95, 98, 102, 105, 108, 111, 115, 118], "structure_before_relaxing_A": {"symbols": ["O", "O", "O", "O", "O", "O", "O", "O", "O", "O", "O", "O", "O", "O", "O", "O", "O", "O", "O", "O", "O", "O", "O", "O", "O", "O", "O", "O", "O", "O", "O", "O", "O", "Sn", "Sn", "Sn", "Sn", "Sn", "Sn", "Sn", "Sn", "Sn", "Sn", "Sn", "Sr", "Sr", "Sr", "Sr", "Sr", "Sr", "Sr", "Sr", "Sr", "Sr", "Sr", "O", "O", "O", "O", "O", "O", "O", "O", "O", "O", "O", "O", "O", "O", "O", "O", "O", "O", "O", "O", "O", "O", "O", "O", "O", "O", "O", "O", "O", "O", "O", "O", "O", "O", "O", "O", "O", "O", "O", "Zr", "Zr", "Zr", "Hf", "Hf", "Hf", "Hf", "Hf", "Hf", "Hf", "Zr", "Zr", "Zr", "Sr", "Sr", "Sr", "Sr", "Sr", "Sr", "Sr", "Sr", "Sr", "Sr", "Sr", "Sr", "Sr"], "cell": [[5.723, 0.0, 0.0], [0.0, 5.723, 0.0], [-0.004462, 0.0, 49.104311]], "positions": [[1.239441, 1.615774, 48.818472], [1.243903, 1.615774, 7.803698], [1.243903, 1.615774, 15.893235], [4.105403, 1.245726, 8.375376], [4.105403, 1.245726, 16.464913], [1.613135, 4.477274, 48.818472], [1.617597, 4.477274, 7.803698], [1.617597, 4.477274, 15.893235], [4.479097, 4.107226, 8.375376], [4.479097, 4.107226, 16.464913], [0.38416, 0.076092, 2.022384], [0.38416, 0.076092, 10.111921], [0.38416, 0.076092, 18.201458], [2.47734, 2.937592, 2.022384], [2.47734, 2.937592, 10.111921], [2.47734, 2.937592, 18.201458], [1.243903, 1.615774, 4.330608], [1.243903, 1.615774, 12.420145], [1.243903, 1.615774, 20.509682], [4.105403, 1.245726, 3.758929], [4.105403, 1.245726, 11.848466], [4.105403, 1.245726, 19.938003], [1.617597, 4.477274, 4.330608], [1.617597, 4.477274, 12.420145], [1.617597, 4.477274, 20.509682], [4.479097, 4.107226, 3.758929], [4.479097, 4.107226, 11.848466], [4.479097, 4.107226, 19.938003], [5.33884, 5.646908, 6.067153], [5.33884, 5.646908, 14.15669], [3.24566, 2.785408, 6.067153], [3.24566, 2.785408, 14.15669], [3.24566, 2.785408, 22.246227], [0.0, -0.0, -0.0], [0.0, -0.0, 8.089537], [0.0, -0.0, 16.179074], [2.8615, 2.8615, 8.089537], [2.8615, 2.8615, 16.179074], [0.0, -0.0, 4.044769], [0.0, -0.0, 12.134306], [0.0, -0.0, 20.223843], [2.8615, 2.8615, 4.044769], [2.8615, 2.8615, 12.134306], [2.8615, 2.8615, 20.223843], [2.892675, 5.571609, 2.022384], [2.892675, 5.571609, 10.111921], [2.892675, 5.571609, 18.201458], [5.691825, 2.710109, 2.022384], [5.691825, 2.710109, 10.111921], [5.691825, 2.710109, 18.201458], [2.830325, 0.151391, 6.067153], [2.830325, 0.151391, 14.15669], [0.031175, 3.012891, 6.067153], [0.031175, 3.012891, 14.15669], [0.031175, 3.012891, 22.246227], [1.197726, 1.673823, 24.020964], [1.196353, 1.673823, 32.28499], [1.19498, 1.673823, 40.549016], [4.048001, 1.196473, 24.603498], [4.046628, 1.196473, 32.867524], [4.045255, 1.196473, 41.13155], [4.048344, 1.196473, 0.291265], [1.674313, 4.526527, 24.020968], [1.67294, 4.526527, 32.284994], [1.671567, 4.526527, 40.54902], [4.524588, 4.049177, 24.603502], [4.523215, 4.049177, 32.867528], [4.521842, 4.049177, 41.131554], [4.524931, 4.049177, 0.291269], [0.38036, 0.089111, 26.387205], [0.378987, 0.089111, 34.651231], [0.377614, 0.089111, 42.915257], [2.479768, 2.950611, 26.369274], [2.478395, 2.950611, 34.6333], [2.477022, 2.950611, 42.897326], [1.185814, 1.665027, 28.735511], [1.184441, 1.665027, 36.999537], [1.183068, 1.665027, 45.263563], [4.058539, 1.187677, 28.152977], [4.057166, 1.187677, 36.417003], [4.055793, 1.187677, 44.681029], [1.662402, 4.535323, 28.735516], [1.661029, 4.535323, 36.999542], [1.659656, 4.535323, 45.263568], [4.535127, 4.057973, 28.152981], [4.533754, 4.057973, 36.417007], [4.532381, 4.057973, 44.681033], [5.341954, 5.633889, 22.237261], [5.340581, 5.633889, 30.501287], [5.339208, 5.633889, 38.765313], [5.337835, 5.633889, 47.029339], [3.241173, 2.772389, 30.519218], [3.2398, 2.772389, 38.783244], [3.238427, 2.772389, 47.04727], [-0.000343, 0.0, 24.312233], [-0.001716, 0.0, 32.576259], [-0.003089, 0.0, 40.840285], [2.861157, 2.8615, 24.312233], [2.859784, 2.8615, 32.576259], [2.858411, 2.8615, 40.840285], [2.8615, 2.8615, -0.0], [-0.00103, 0.0, 28.444246], [-0.002403, 0.0, 36.708272], [-0.003776, 0.0, 44.972298], [2.86047, 2.8615, 28.444246], [2.859097, 2.8615, 36.708272], [2.857724, 2.8615, 44.972298], [2.88742, 5.562501, 26.377803], [2.886047, 5.562501, 34.641829], [2.884674, 5.562501, 42.905855], [5.695708, 2.701001, 26.378676], [5.694335, 2.701001, 34.642702], [5.692962, 2.701001, 42.906728], [2.834894, 0.160499, 22.246664], [2.833521, 0.160499, 30.51069], [2.832148, 0.160499, 38.774716], [2.830775, 0.160499, 47.038742], [0.025233, 3.021999, 30.509816], [0.02386, 3.021999, 38.773842], [0.022487, 3.021999, 47.037868]]}, "structure_after_relaxing_A": {"symbols": ["O", "O", "O", "O", "O", "O", "O", "O", "O", "O", "O", "O", "O", "O", "O", "O", "O", "O", "O", "O", "O", "O", "O", "O", "O", "O", "O", "O", "O", "O", "O", "O", "O", "Sn", "Sn", "Sn", "Sn", "Sn", "Sn", "Sn", "Sn", "Sn", "Sn", "Sn", "Sr", "Sr", "Sr", "Sr", "Sr", "Sr", "Sr", "Sr", "Sr", "Sr", "Sr", "O", "O", "O", "O", "O", "O", "O", "O", "O", "O", "O", "O", "O", "O", "O", "O", "O", "O", "O", "O", "O", "O", "O", "O", "O", "O", "O", "O", "O", "O", "O", "O", "O", "O", "O", "O", "O", "O", "O", "Zr", "Zr", "Zr", "Hf", "Hf", "Hf", "Hf", "Hf", "Hf", "Hf", "Zr", "Zr", "Zr", "Sr", "Sr", "Sr", "Sr", "Sr", "Sr", "Sr", "Sr", "Sr", "Sr", "Sr", "Sr", "Sr"], "cell": [[5.723, 0.0, 0.0], [0.0, 5.723, 0.0], [-0.004462, 0.0, 49.104311]], "positions": [[1.236483, 1.59902, 48.804206], [1.243903, 1.615774, 7.803698], [1.243056, 1.614505, 15.893153], [4.105403, 1.245726, 8.375376], [4.104102, 1.24213, 16.465594], [1.600359, 4.469233, 48.800837], [1.617597, 4.477274, 7.803698], [1.618331, 4.476011, 15.892994], [4.479097, 4.107226, 8.375376], [4.480424, 4.103769, 16.465498], [0.3879, 0.071018, 2.013784], [0.38416, 0.076092, 10.111921], [0.386015, 0.073404, 18.202618], [2.504765, 2.924234, 2.025599], [2.47734, 2.937592, 10.111921], [2.475513, 2.93525, 18.203586], [1.242712, 1.618557, 4.328474], [1.243903, 1.615774, 12.420145], [1.246608, 1.607908, 20.517657], [4.109523, 1.248569, 3.755419], [4.105403, 1.245726, 11.848466], [4.103597, 1.238635, 19.936291], [1.620689, 4.482526, 4.329376], [1.617597, 4.477274, 12.420145], [1.61581, 4.469459, 20.51758], [4.480503, 4.109394, 3.750528], [4.479097, 4.107226, 11.848466], [4.480715, 4.098656, 19.935686], [5.338965, 5.645679, 6.064931], [5.33884, 5.646908, 14.15669], [3.24678, 2.786241, 6.066374], [3.24566, 2.785408, 14.15669], [3.225081, 2.786016, 22.253683], [-0.00369, -0.006391, -0.029206], [0.0, 0.0, 8.089537], [0.000267, -0.002108, 16.179657], [2.8615, 2.8615, 8.089537], [2.861125, 2.859394, 16.180443], [0.003356, 0.001464, 4.03916], [0.0, 0.0, 12.134306], [-0.002709, -0.005648, 20.223919], [2.861376, 2.864389, 4.045669], [2.8615, 2.8615, 12.134306], [2.864432, 2.856008, 20.22756], [2.898854, 5.582196, 2.026762], [2.892675, 5.571609, 10.111921], [2.892933, 5.566517, 18.202062], [5.699855, 2.71303, 2.021665], [5.691825, 2.710109, 10.111921], [5.691886, 2.705293, 18.201418], [2.83116, 0.152287, 6.067719], [2.830325, 0.151391, 14.15669], [0.031963, 3.013998, 6.066304], [0.031175, 3.012891, 14.15669], [0.028274, 3.012266, 22.236115], [1.187208, 1.689449, 24.042987], [1.196353, 1.673823, 32.28499], [1.194074, 1.672928, 40.55024], [4.045521, 1.200433, 24.594874], [4.046628, 1.196473, 32.867524], [4.04389, 1.19462, 41.130913], [4.111163, 1.229415, 0.250178], [1.684619, 4.542696, 24.044101], [1.67294, 4.526527, 32.284994], [1.67149, 4.526601, 40.54975], [4.526741, 4.052015, 24.595641], [4.523215, 4.049177, 32.867528], [4.522522, 4.047263, 41.131203], [4.485619, 4.101835, 0.245738], [0.375212, 0.091361, 26.388487], [0.378987, 0.089111, 34.651231], [0.3719, 0.086425, 42.919932], [2.485942, 2.951792, 26.368401], [2.478395, 2.950611, 34.6333], [2.478326, 2.94871, 42.894628], [1.18568, 1.667648, 28.734736], [1.184441, 1.665027, 36.999537], [1.173814, 1.670726, 45.255521], [4.057569, 1.189537, 28.154341], [4.057166, 1.187677, 36.417003], [4.050371, 1.180425, 44.688402], [1.662125, 4.537618, 28.734448], [1.661029, 4.535323, 36.999542], [1.66593, 4.539548, 45.253349], [4.535694, 4.059987, 28.154186], [4.533754, 4.057973, 36.417007], [4.534533, 4.052908, 44.691879], [5.359124, 5.646833, 22.24479], [5.340379, 5.635928, 30.501807], [5.339208, 5.633889, 38.765313], [5.346224, 5.638624, 47.03565], [3.241199, 2.774221, 30.519245], [3.2398, 2.772389, 38.783244], [3.222041, 2.775414, 47.039733], [0.003345, 0.003902, 24.318065], [-0.001716, 0.0, 32.576259], [-0.004032, -0.000932, 40.841692], [2.857422, 2.865559, 24.314552], [2.859784, 2.8615, 32.576259], [2.858418, 2.860643, 40.839376], [2.864113, 2.855876, -0.021635], [-0.002257, 0.002643, 28.445888], [-0.002403, 0.0, 36.708272], [-0.003321, -0.002679, 44.977708], [2.861402, 2.864012, 28.444859], [2.859097, 2.8615, 36.708272], [2.85383, 2.857311, 44.968034], [2.886282, 5.567001, 26.37451], [2.886047, 5.562501, 34.641829], [2.882655, 5.560921, 42.908013], [5.696776, 2.705476, 26.375929], [5.694335, 2.701001, 34.642702], [5.692468, 2.699744, 42.910419], [2.833164, 0.151533, 22.237281], [2.833092, 0.161947, 30.51085], [2.832148, 0.160499, 38.774716], [2.82631, 0.141537, 47.04814], [0.025568, 3.023505, 30.510017], [0.02386, 3.021999, 38.773842], [0.016669, 3.007946, 47.051258]]}}, "run_times": ["r²SCAN relaxation of a strained layer in the DFT code, 4 runs (20 atoms): 24 to 75 s each on 16 vCPUs (AMD EPYC, Intel Xeon).", "r²SCAN bands and permittivity of a strained layer in the DFT code, 2 runs (20 atoms): 63 to 202 s each on 16 vCPUs (AMD EPYC, Intel Xeon).", "r²SCAN, HSE06, dielectric-dependent hybrid and spin–orbit levels of a strained layer in the DFT code, 2 runs (20 atoms): 184 to 216 s each on 16 vCPUs (Intel Xeon).", "r²SCAN relaxation of the superlattice (120 atoms): 239 s on 16 vCPUs (AMD EPYC)."]}